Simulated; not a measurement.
{"formula": "Ru3PdAl4", "space_group": "Pmmm", "property": "optical response and colour of a metal", "method": {"name": "r²SCAN", "program": "dft", "known_error": "In our tests on 21 metals, its reflectance near 633 nm missed the measured one by 4 percentage points in the median, but by 19 to 28 in copper, TiN and AuAl₂, and in an earlier test by 38 in VN."}, "notes": ["The spectrum is that of independent particles, without local fields or spin–orbit coupling. The free electrons' damping isn't calculated, but taken as 0.1 eV. The transitions between bands are smeared by 0.1 eV, and their lifetimes, which would smooth peaks and dips, are left out.", "A reflectance is a flat surface's at normal incidence, and the colour is that of its mirror reflection in daylight. They and ε are means over polarisations. The film is free-standing and has that mean ε, and the sunlight is AM1.5G. The sphere is far smaller than the wavelength, and a value for a range is a mean over photon energy. The dip is the lowest clear local minimum from 390 to 750 nm, and its place is only rough.", "The lowest plasmon is taken as the first energy at which ε₁ rises through zero with an ε₂ under 2, or under 5 if that zero is sharp. The strongest peak of energy loss can lie far higher. Over 8 eV ε₁ often grazes zero, so the plasmon can be many eV wide, and another zero could have counted. Its energy hasn't been tested against measurement."], "values": {"unscreened_plasma_energy_of_free_electrons_eV": 5.27, "least_unscreened_plasma_energy_over_polarisations_eV": 4.82, "polarisation_of_plasmon_and_onset": "along b", "lowest_plasmon_eV": 20.68, "interband_onset_eV": null, "reflectance_percent": {"450 nm": 45, "550 nm": 43, "633 nm": 42, "650 nm": 41}, "permittivity_at_633_nm": {"ε1": 3.2, "ε2": 12}, "dip_in_reflectance": {"wavelength_nm": 720, "reflectance_percent": 40}, "interband_ε2": {"0.5 eV": 48, "0.75 eV": 32, "1 eV": 18, "1.25 eV": 11, "1.5 eV": 8.9, "2 eV": 12, "3 eV": 13, "5 eV": 5.8}, "colour_CIELAB": {"L*": 72, "a*": 0, "b*": -2, "C*": 2}, "sunlight_absorbed_by_an_opaque_piece_percent": 44, "daylight_through_a_10_nm_film_percent": 33, "width_of_hyperbolic_range_eV": 0.0, "absorption_of_a_small_sphere_in_water_um2_per_um3": {"400 to 700 nm": 17, "700 to 1350 nm": 9.7}, "mean_interband_ε2_from_800_to_2500_nm": 22}, "structure": {"cell": {"a": 3.034, "b": 4.195, "c": 8.427}, "sites": [["Ru", "1a", 0, 0, 0], ["Ru", "2r", 0, 0.5, 0.2567], ["Pd", "1c", 0, 0, 0.5], ["Al", "1f", 0.5, 0.5, 0], ["Al", "1h", 0.5, 0.5, 0.5], ["Al", "2s", 0.5, 0, 0.2403]], "relaxed_in": "r²SCAN", "starting_structure": "a calculated one from the Alexandria database"}, "ground_state": {"method": "r²SCAN", "program": "dft", "energy_above_hull_meV_per_atom": 5, "magnetic_order": "none"}, "notes_on_the_results": {"notes": ["The DFT code found the electrons' ground state again for the spectrum, with its own PAW datasets, at the structure that an earlier build had relaxed. The spectrum's ε₁ includes, at each photon energy, the part from the empty bands above those that are summed, and from the atoms' cores where their datasets allow that.", "The free electrons' plasma energy is 5.27 eV (5.3 along a, 5.7 along b and 4.8 along c). The plasmon is given for light polarised along b, where the crystal conducts best. That polarisation's ε₁ first rises through zero at 1.66 eV, but with an ε₂ of 8.1 that is too damped to count as a plasmon. The lowest zero that is sharp, or has little loss, is the plasmon at 20.68 eV.", "Up to 8 eV, the mean ε₂ of the transitions between bands has a local peak of 14 at 2.6 eV. For light polarised along b, the ε₂ of the transitions between bands is already over 1 at 0.3 eV, the lowest energy that is looked at, so no onset is given. A clear window, in which it stays under 1 just above the plasmon, is looked for only where the plasmon lies under 5 eV.", "At 633 nm, depending on the polarisation, it reflects 46% along a, 38% along b and 41% along c, a contrast of 8 points.", "Between 0.5 and 5 eV, a small sphere of it in water absorbs with its most prominent peak at 4.88 eV, where its cross-section for each volume is 54 μm² per μm³ and ε is 0.42 + 5.4i for the polarisation that absorbs most. The sphere's plasmon needs ε₁ near −3.5 and a small ε₂.", "From 2.86 eV to 4.07 eV, ε₁ is negative for one polarisation and positive for another, and that is the widest of several such stretches. But to count as hyperbolic it has to be larger in size than ε₂ in both, and no such range is 0.05 eV wide. Within that stretch it comes nearest at 3.00 eV, where ε is −1.3 + 14i along a, 2.0 + 14i along b and −1.3 + 11i along c.", "ε₁ only grazes zero at the plasmon of 20.68 eV, so a small change in ε₁ would remove that crossing. At energies just above the plasmon it stays under 0.04, and it turns negative again at 21.23 eV. Its widest positive stretch after that is from 22.57 eV to the spectrum's end, at 24.00 eV."]}, "run_times": {"this_property": ["r²SCAN single point with independent-particle optics (8 atoms, 560 k-points, 56 empty bands, k·p interpolation between 280 of the k-points): 33 s on 16 vCPUs (Intel Xeon)."]}}